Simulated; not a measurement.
{"material": "amorphous SiO₂/largely crystalline HfO₂ with an oxide layer of 75% Mg and 25% Pr", "family": "dipole layers between amorphous silica and largely crystalline hafnia", "design": {"dopant": "Mg", "codopant": "Pr", "share": 25}, "added_cations_1e14_per_cm2": {"Mg": 5.44, "Pr": 1.81}, "method": "Learned potentials made this structure. NEP89 quenched the two films, and PET-MAD relaxed them, and then, with every mass set to 25 u, melted the middle of the stack at 5000 K, held it at 3200 K for 4.5 ps, cooled it to 1400 K in 9 ps and then to 100 K, and relaxed it. r²SCAN in our DFT code at 500 eV (PAW, Γ point, dipole correction) then relaxed it for up to 12 steps, towards 0.12 eV/Å. Atoms tagged 0 stayed where the potentials put them, and those tagged 2 moved as one body. The undoped stacks' and crystalline oxides' values were calculated beforehand in our DFT code, with the same PAW files. A threshold shift is the vacuum step of a blank, which is the same stack with a layer of HfO₂, less this stack's. The learned potential is poor for open 4f shells, so it melted La in place of Pr, and only the DFT relaxation tells the two apart. There Pr is trivalent, with its 4f electrons held in the core, so their levels are left out of the gap.", "check_against_measurements": "This method missed its check: for six elements, differences between mean shifts were 0.32 V off, where 0.25 was allowed and predicting no change gives 0.44. That supports a large change's direction, and not its size. The other quantities are unchecked. No measured shift was compared for Pr.", "limits": "There is no silicon channel, gate metal or fixed charge, and the layer was put at the interface by hand. The potentials have no explicit long-range electrostatics. PET-MAD's energies favour large dipoles more than r²SCAN's do, so it probably exaggerates differences between layers. The slab's free faces can set its gap. The melt's height is fixed by an assumed volume for each oxide, which the added thickness mostly repeats.", "note": "This is one small glass. Its step scatters from glass to glass by 0.6 to 1.2 V, depending on the layer, so only the mean of many is a prediction. A state's shares are as our DFT code divides it among the atoms, and another division would give other shares.", "caution": "Some of these results are doubtful; see the notes after them.", "zero_of_the_shifts": "The blank only adds HfO₂ to HfO₂, which should shift nothing, yet its vacuum step lies 0.26 ± 0.05 V from that of the stack with no layer, for an unknown cause. So the zero of these shifts is unsure by about that much, and those from the blank were mostly more negative than the measured ones.", "threshold_shift_of_all_cells_V": {"mean": -0.412, "standard_error": 0.072, "cells": 128, "mean_from_the_stack_with_no_layer": -0.147}, "r2SCAN": {"vacuum_step_hafnia_less_silica_eV": -0.989, "slab_gap_eV": 4.261, "highest_filled_state_shares": {"O": 0.96, "Si": 0.0, "Hf": 0.04, "Mg": 0.0, "Pr": 0.0}, "lowest_empty_state_shares": {"O": 0.41, "Si": 0.0, "Hf": 0.58, "Mg": 0.0, "Pr": 0.0}, "threshold_shift_V": -0.619, "largest_force_left_eV_per_angstrom": 0.103, "dopants": {"Mg": {"effective_coordination_number": 4.25, "oxygen_bond_angstrom": 2.005, "share_of_its_oxygens_on_Si": 0.77, "share_of_its_oxygens_on_Hf": 0.45}, "Pr": {"effective_coordination_number": 5.71, "oxygen_bond_angstrom": 2.472, "share_of_its_oxygens_on_Si": 0.5, "share_of_its_oxygens_on_Hf": 0.57}}, "Si_O_Si_bridges": 40, "oxygens_on_one_Si": 16, "O_O_bonds": 0}, "structure_from_the_learned_potentials": {"cell_angstrom": [10.5, 10.5, 28.0], "elements": "O O O Si O Si O Si O O O Si Si O Si O Si O O Si O O O Si Si O O O Si Si O Si O Si O Si O Si O Si O O Si O Si O O O O Si O O O O O O O O O O Si O Si O Si O O O O O Si O Hf Hf O Hf O O O O O O Hf O Hf Hf O Hf O Hf O O O O O Hf Hf Hf O O Hf O Hf O O O O Hf Hf O O O Hf O O O Hf O O Hf O O O Hf O O O O O O Hf O Hf O O O Hf O O Hf O O Hf O O O Mg O Mg O O O Mg Mg O O Mg Pr Pr O Mg", "tags": "11101001101000111110100100000011100101010110010010110101001111001000111022211212212212111122111211121212112121212212112221222121211121221212122111111111111111111", "positions_angstrom": [[2.414, 5.562, 9.683], [3.71, 1.72, 11.913], [4.692, 0.434, 9.832], [3.048, 6.274, 8.4], [5.619, 5.904, 9.857], [3.704, 4.766, 5.935], [3.866, 1.414, 7.446], [4.678, 0.392, 11.441], [8.778, 10.027, 11.681], [5.513, 8.206, 5.32], [6.6, 4.896, 12.072], [8.765, 9.824, 6.253], [5.03, 0.634, 8.262], [2.208, 0.648, 5.496], [2.319, 9.226, 11.338], [5.999, 0.189, 12.307], [5.689, 7.305, 8.981], [2.976, 4.222, 15.566], [8.314, 1.509, 9.814], [8.962, 6.721, 6.444], [6.376, 8.045, 13.123], [8.94, 5.704, 7.724], [10.147, 10.12, 5.409], [3.592, 3.327, 11.326], [7.987, 1.631, 8.24], [7.657, 6.452, 5.474], [0.04, 3.918, 8.881], [5.44, 9.821, 7.371], [5.764, 9.775, 5.764], [8.961, 4.293, 8.52], [3.824, 9.533, 11.869], [9.918, 2.105, 13.36], [9.852, 1.876, 11.766], [3.611, 1.467, 5.845], [2.461, 5.691, 5.332], [6.767, 7.089, 14.428], [8.666, 0.412, 7.443], [6.353, 4.608, 10.526], [1.766, 6.825, 7.579], [0.817, 9.475, 9.08], [6.324, 6.992, 7.518], [7.775, 4.351, 9.709], [0.417, 7.184, 11.095], [6.371, 1.542, 8.312], [6.106, 6.777, 5.912], [9.916, 0.706, 14.202], [8.414, 3.063, 7.59], [5.112, 5.533, 5.509], [2.285, 9.575, 9.766], [1.471, 6.856, 5.97], [6.314, 8.388, 9.942], [10.449, 0.181, 9.699], [4.819, 0.511, 5.168], [0.207, 8.039, 9.667], [8.879, 8.308, 6.849], [3.334, 4.371, 12.551], [3.632, 4.993, 7.556], [3.628, 3.132, 5.523], [1.328, 10.146, 12.185], [10.017, 7.64, 12.294], [9.34, 0.706, 10.753], [8.202, 6.381, 14.343], [1.202, 9.896, 5.915], [1.726, 8.403, 5.435], [7.745, 2.314, 15.35], [1.096, 9.805, 7.519], [4.09, 7.516, 8.599], [7.354, 10.024, 5.436], [8.555, 2.85, 13.94], [2.109, 3.276, 10.545], [1.173, 4.511, 9.972], [10.402, 6.494, 5.702], [4.258, 9.404, 22.398], [9.515, 9.4, 22.41], [5.404, 0.652, 22.832], [8.642, 9.373, 18.545], [7.442, 6.1, 17.065], [0.478, 2.4, 21.013], [6.74, 9.501, 17.77], [5.73, 5.903, 21.012], [5.401, 4.154, 22.827], [1.853, 9.554, 16.969], [4.254, 5.901, 22.397], [8.26, 2.4, 20.827], [2.785, 9.408, 18.734], [1.596, 0.652, 21.295], [6.609, 8.193, 15.594], [4.84, 4.322, 16.086], [9.459, 9.641, 16.714], [8.443, 5.802, 18.724], [0.481, 9.401, 21.014], [8.256, 5.903, 20.826], [4.542, 2.584, 17.162], [2.152, 0.53, 14.76], [1.822, 7.691, 19.269], [1.59, 7.65, 21.291], [6.051, 7.522, 17.485], [2.897, 2.14, 18.483], [9.532, 7.535, 18.327], [2.964, 0.656, 22.77], [0.973, 4.218, 16.922], [0.158, 7.646, 22.825], [2.992, 6.162, 18.597], [5.4, 7.652, 22.828], [9.403, 0.673, 18.942], [6.659, 3.535, 15.354], [8.219, 0.652, 22.788], [2.821, 9.231, 15.191], [4.255, 2.401, 22.399], [1.761, 0.644, 19.239], [3.003, 5.898, 20.808], [2.027, 7.614, 11.491], [1.592, 4.15, 21.292], [3.009, 9.412, 20.81], [4.618, 10.017, 15.691], [5.736, 9.404, 21.018], [8.537, 2.446, 18.639], [5.631, 5.875, 14.547], [2.961, 4.153, 22.766], [9.512, 2.397, 22.409], [0.476, 5.898, 21.009], [3.325, 7.662, 14.121], [8.215, 7.652, 22.783], [6.846, 4.152, 21.309], [0.157, 4.148, 22.827], [6.869, 0.946, 15.339], [3.008, 2.399, 20.809], [1.395, 2.146, 17.063], [2.961, 7.654, 22.76], [6.842, 1.467, 18.567], [5.66, 0.681, 17.167], [4.139, 7.969, 18.172], [9.51, 5.898, 22.408], [0.641, 8.919, 14.836], [8.214, 4.151, 22.783], [8.264, 9.409, 20.827], [0.398, 0.312, 16.012], [0.162, 0.649, 22.83], [4.154, 0.419, 18.469], [6.85, 0.653, 21.312], [8.832, 2.257, 16.543], [5.735, 2.402, 21.019], [6.845, 7.653, 21.31], [2.313, 4.114, 18.83], [4.726, 5.658, 17.526], [5.008, 3.548, 10.523], [10.212, 9.413, 13.075], [0.324, 5.531, 10.946], [2.036, 1.275, 13.02], [0.298, 4.958, 15.243], [7.342, 4.128, 19.22], [1.616, 6.114, 17.218], [7.449, 4.627, 13.774], [1.812, 4.395, 14.017], [7.045, 7.471, 19.228], [9.83, 4.309, 18.166], [7.1, 9.086, 11.533], [4.354, 6.648, 12.494], [10.004, 7.197, 15.891], [0.864, 2.79, 13.523], [6.081, 9.878, 14.315]]}, "structure_after_r2SCAN": {"cell_angstrom": [10.5, 10.5, 28.0], "elements": "O O O Si O Si O Si O O O Si Si O Si O Si O O Si O O O Si Si O O O Si Si O Si O Si O Si O Si O Si O O Si O Si O O O O Si O O O O O O O O O O Si O Si O Si O O O O O Si O Hf Hf O Hf O O O O O O Hf O Hf Hf O Hf O Hf O O O O O Hf Hf Hf O O Hf O Hf O O O O Hf Hf O O O Hf O O O Hf O O Hf O O O Hf O O O O O O Hf O Hf O O O Hf O O Hf O O Hf O O O Mg O Mg O O O Mg Mg O O Mg Pr Pr O Mg", "tags": "11101001101000111110100100000011100101010110010010110101001111001000111022211212212212111122111211121212112121212212112221222121211121221212122111111111111111111", "positions_angstrom": [[2.423, 5.558, 9.674], [3.817, 1.78, 11.873], [4.689, 0.446, 9.815], [3.048, 6.274, 8.4], [5.65, 5.971, 9.891], [3.704, 4.766, 5.935], [3.866, 1.414, 7.446], [4.752, 0.432, 11.416], [8.872, 10.09, 11.679], [5.513, 8.206, 5.32], [6.618, 4.902, 12.042], [8.765, 9.824, 6.253], [5.03, 0.634, 8.262], [2.208, 0.648, 5.496], [2.421, 9.228, 11.297], [6.105, 0.234, 12.223], [5.692, 7.341, 8.966], [3.204, 4.33, 15.42], [8.345, 1.509, 9.803], [8.962, 6.721, 6.444], [6.537, 8.067, 12.964], [8.94, 5.704, 7.724], [10.147, 10.12, 5.409], [3.665, 3.366, 11.244], [7.987, 1.631, 8.24], [7.657, 6.452, 5.474], [0.04, 3.918, 8.881], [5.44, 9.821, 7.371], [5.764, 9.775, 5.764], [8.961, 4.293, 8.52], [3.915, 9.564, 11.852], [10.104, 2.2, 13.229], [10.009, 1.942, 11.64], [3.611, 1.467, 5.845], [2.461, 5.691, 5.332], [6.981, 7.168, 14.283], [8.666, 0.412, 7.443], [6.375, 4.631, 10.493], [1.766, 6.825, 7.579], [0.877, 9.463, 9.078], [6.324, 6.992, 7.518], [7.794, 4.371, 9.7], [0.519, 7.189, 11.1], [6.371, 1.542, 8.312], [6.106, 6.777, 5.912], [10.143, 0.81, 14.077], [8.414, 3.063, 7.59], [5.112, 5.533, 5.509], [2.364, 9.553, 9.719], [1.471, 6.856, 5.97], [6.334, 8.461, 9.868], [10.504, 0.18, 9.656], [4.819, 0.511, 5.168], [0.283, 8.027, 9.665], [8.879, 8.308, 6.849], [3.46, 4.462, 12.422], [3.632, 4.993, 7.556], [3.628, 3.132, 5.523], [1.428, 10.185, 12.091], [10.137, 7.695, 12.288], [9.428, 0.741, 10.713], [8.409, 6.454, 14.194], [1.202, 9.896, 5.915], [1.726, 8.403, 5.435], [7.98, 2.4, 15.208], [1.096, 9.805, 7.519], [4.09, 7.516, 8.599], [7.354, 10.024, 5.436], [8.738, 2.939, 13.781], [2.166, 3.274, 10.501], [1.189, 4.502, 9.968], [10.402, 6.494, 5.702], [4.562, 9.508, 22.211], [9.819, 9.503, 22.223], [5.709, 0.755, 22.645], [8.896, 9.465, 18.338], [7.691, 6.219, 16.87], [0.783, 2.503, 20.826], [6.978, 9.604, 17.611], [6.035, 6.006, 20.826], [5.705, 4.257, 22.64], [2.045, 9.678, 16.849], [4.558, 6.004, 22.21], [8.565, 2.503, 20.64], [3.058, 9.517, 18.561], [1.9, 0.755, 21.108], [6.859, 8.312, 15.414], [5.07, 4.419, 15.944], [9.648, 9.716, 16.503], [8.681, 5.902, 18.535], [0.786, 9.504, 20.828], [8.56, 6.006, 20.639], [4.777, 2.673, 16.992], [2.352, 0.613, 14.655], [2.107, 7.798, 19.092], [1.895, 7.753, 21.104], [6.292, 7.634, 17.304], [3.155, 2.246, 18.313], [9.795, 7.622, 18.139], [3.269, 0.759, 22.583], [1.216, 4.317, 16.752], [0.462, 7.749, 22.638], [3.228, 6.266, 18.399], [5.705, 7.755, 22.641], [9.691, 0.763, 18.71], [6.908, 3.629, 15.268], [8.523, 0.755, 22.601], [3.008, 9.297, 15.084], [4.56, 2.504, 22.212], [2.037, 0.751, 19.062], [3.308, 6.001, 20.621], [2.142, 7.612, 11.467], [1.896, 4.253, 21.105], [3.314, 9.515, 20.623], [4.822, 10.114, 15.555], [6.04, 9.508, 20.831], [8.826, 2.547, 18.458], [5.838, 5.964, 14.452], [3.266, 4.256, 22.579], [9.817, 2.5, 22.222], [0.78, 6.002, 20.822], [3.507, 7.694, 14.081], [8.52, 7.755, 22.596], [7.15, 4.255, 21.122], [0.462, 4.252, 22.64], [7.101, 1.041, 15.181], [3.313, 2.502, 20.622], [1.627, 2.25, 16.906], [3.266, 7.757, 22.573], [7.127, 1.592, 18.348], [5.891, 0.782, 17.008], [4.356, 8.076, 17.884], [9.814, 6.001, 22.222], [0.869, 8.991, 14.711], [8.519, 4.254, 22.596], [8.569, 9.512, 20.64], [0.614, 0.436, 15.918], [0.466, 0.752, 22.643], [4.426, 0.527, 18.331], [7.155, 0.756, 21.125], [9.122, 2.338, 16.35], [6.039, 2.505, 20.832], [7.15, 7.756, 21.123], [2.562, 4.224, 18.654], [4.984, 5.739, 17.389], [5.061, 3.566, 10.41], [10.343, 9.479, 13.029], [0.376, 5.533, 10.961], [2.14, 1.31, 12.924], [0.508, 5.046, 15.09], [7.613, 4.224, 19.039], [1.836, 6.23, 17.038], [7.64, 4.701, 13.669], [2.003, 4.494, 13.88], [7.298, 7.57, 19.04], [10.068, 4.417, 17.979], [7.207, 9.139, 11.421], [4.553, 6.671, 12.437], [10.233, 7.264, 15.743], [1.044, 2.892, 13.371], [6.275, 9.964, 14.193]]}, "notes_on_the_results": {"known_limit": "Where our DFT code holds a lanthanide's 4f shell in the core, it uses pslibrary's PAW files with an added f projector. That projector was set by agreement with VASP, so a repeat in VASP isn't wholly independent. "}, "run_times": ["melt and quench of 2 cells with the learned potential PET-MAD, 64 runs (161 atoms): 2,188 to 4,863 s each on 4 vCPUs (AMD EPYC, Intel Xeon).", "r²SCAN relaxation in our DFT code, 128 runs (161 atoms): 121 to 919 s each on 16 vCPUs (AMD EPYC, Intel Xeon).", "HSE06 single point in our DFT code, 4 runs (161 atoms): 596 to 662 s each on 16 vCPUs (AMD EPYC)."]}